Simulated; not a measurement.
{"formula": "SrSi6", "space_group": "Cmcm", "property": "Seebeck coefficient against doping and temperature", "of": {"carriers": "electrons"}, "method": {"name": "Boltzmann equation at a constant relaxation time, on r²SCAN's bands with spin–orbit coupling", "program": "The DFT code and BoltzTraP2 26.3.1", "known_error": "In our tests on six undoped semimetals at 300 K, it had the wrong sign in four, and missed the measured coefficients by 9 to 177 μV/K. In later tests with the DFT code on ScAs and WSi₂, whose bands overlap by over 1 eV, it had the right signs, and missed their small coefficients by up to 7 μV/K. Our only test on a doped crystal whose bands overlap by over 0.1 eV in r²SCAN was Cu₃SbSe₄, which is really a semiconductor, and there it missed measured coefficients by up to 340 μV/K."}, "notes": ["Each mass is that of one parabolic band with as many electrons and the same conductivity or Seebeck coefficient. Those are of the electrons alone, and count the undoped crystal's own among them. The Seebeck mass is null where no such band was found.", "The values without an axis are for grains of all orientations side by side.", "While one sign of carrier conducts, the coefficient depends on how the relaxation time changes with energy, and not on its length. The second set of values has scattering in proportion to the density of states, which in doped crystals missed measurements by more, nearly always falling short, and sometimes had the wrong sign. Among undoped semimetals it had the measured sign in CoSi, NbP, NbAs, TaAs and ScAs, but on r²SCAN's bands not in Fe₂VAl.", "Doping only moves the Fermi level in the static crystal's bands, which is crude at 10²¹ per cm³. Phonon drag and polarons are left out, and whether the crystal can be so doped or so heated isn't calculated."], "caution": "Some of these results are doubtful; see the notes after them.", "structure": {"cell": {"a": 4.471, "b": 10.272, "c": 11.758}, "sites": [["Sr", "4c", 0, 0.227, 0.25], ["Si", "8f", 0, 0.0581, 0.6479], ["Si", "8f", 0, 0.2533, 0.5383], ["Si", "8f", 0, 0.4774, 0.5998]], "relaxed_in": "r²SCAN", "starting_structure": "a calculated one from the Materials Project"}, "values": {"seebeck_coefficient_microvolt_per_K": null}, "ground_state": {"method": "r²SCAN", "program": "dft", "energy_above_hull_meV_per_atom": 105, "magnetic_order": "none"}, "notes_on_the_results": {"notes": ["The interpolation misses further points by about 13 meV, which is more than our check allows. So the figures are only a guide, and aren't counted as this crystal's values.", "The undoped crystal's own electrons and holes change the coefficient by 10 μV/K or more up to 10²¹ per cm³ at 300 K, up to 10²¹ at 600 K and up to 10²¹ at 900 K, and the second set's often at heavier doping and lower temperature too. Those values hang on the overlap, and on giving electrons and holes the same relaxation time. r²SCAN can close a real gap.", "The bands have an overlap of 2.62 eV, against an overlap of 2.44 eV without spin–orbit coupling. A narrow gap or an overlap can change much with the method, and these results with it.", "Within 0.3 eV of their bottom, the conduction bands have minima at a point near k = (0, 0, 0.36) (2 valleys), at a point near k = (0, 0.67, 0) (2 valleys, 0.01 eV higher), at Γ (one valley, 0.04 eV higher), at the zone-boundary point k = (0, 1, 0) (one valley, 0.12 eV higher) and further off at other points. Here k is in the reciprocal axes of the conventional cell. Valleys with a barrier of under 15 meV between them count as one.", "BoltzTraP2 interpolated the bands from 769 k-points that symmetry leaves distinct, and misses further points in and around the overlap by about 13 meV.", "If the real crystal has a gap, even HSE06 may leave it too narrow or closed, since the structure was relaxed without one, which can move the bonds that set it.", "The undoped values hang on the overlap, and the coefficient above all on the assumption that electrons and holes have the same relaxation time. At 600 and 900 K the two sets disagree even in its sign, so the bands alone don't settle it.", "The highest power factor is sought among the dopings of 10¹⁷ to 10²¹ per cm³ that give the coefficient the carriers' own sign, and leave the Fermi level within 0.5 eV of the overlap. At 600 and 900 K it is still rising at one of those limits. At 300, 600 and 900 K its coefficient is under 100 μV/K in size, so the carriers' own conduction of heat would leave a poor thermoelectric."]}, "run_times": {"this_property": ["r²SCAN+SOC single point with band energies, 4 runs (14 atoms, 192 k-points): from 20 s (bands at 40 k-points) to 47 s (bands at 258 k-points) on 16 vCPUs (AMD EPYC), summing to 2.6 min.", "BoltzTraP2, band interpolation and Boltzmann transport (14 atoms, 22 bands, 769 irreducible k-points): 27 s on 4 vCPUs (Intel Xeon).", "BoltzTraP2, band interpolation and search for valleys (14 atoms, 22 bands, 769 irreducible k-points): 18 s on 4 vCPUs (Intel Xeon).", "Together these used 45 vCPU-minutes."]}}